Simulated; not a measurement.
{"formula": "Y3IrO7", "space_group": "Cmcm", "property": "relaxed structure and formation energy", "method": {"name": "r²SCAN", "program": "our DFT code", "known_error": "On oxides and halides in our tests, it missed measured formation enthalpies by 0.07 eV per atom and volumes by 1% on average. Its competing phases and elements may have used one too. Put on one zero, their energies agreed within 0.13 meV per atom in nine of ten, but about one magnetic run in fifty ended in another state."}, "notes": ["The values with spin–orbit coupling rest on a further run, with no atom moved and the spins started along c. All the others leave it out. In our tests on six compounds, our DFT code and VASP differed by 0.01 eV per atom on average in the coupling's effect on the formation energy.", "The hull is built from a list of measured and predicted phases of these elements, in the same method. Most of those were relaxed by a learned potential and then loosely by DFT, which in a few left the potential's cell as it was.", "In our tests the cohesive energies of 22 transition metals missed by 0.4 eV per atom on average, and a compound carries its elements' errors in proportion.", "A label such as Y1 counts that element's sites, in the structure's order.", "The formation energy is relative to hcp Y (ferromagnetic in r²SCAN, unlike the real metal; the moments lower that metal by about 40 meV per Y atom), fcc Ir and O₂ molecules.", "Its gap is called direct or indirect in the zone of the magnetic cell, which is twice as large as the crystal's primitive cell and folds its bands.", "The magnetic orders were compared without spin–orbit coupling, which is strong on Ir, and can change which is lowest.", "r²SCAN can choose the wrong magnetic order, or give one to a crystal that really has none."], "caution": "Some of these results are doubtful; see the notes after them.", "structure": {"cell": {"a": 7.414, "b": 10.44, "c": 7.356}, "sites": [["Y", "4a", 0, 0, 0], ["Y", "8g", 0.2339, 0.2663, 0.25], ["Ir", "4b", 0, 0.5, 0], ["O", "4c", 0, 0.1365, 0.25], ["O", "4c", 0, 0.4286, 0.25], ["O", "4c", 0, 0.8685, 0.25], ["O", "16h", 0.1974, 0.3771, 0.5275]], "relaxed_in": "r²SCAN", "before_relaxation": {"source": "a calculated one from the Alexandria database", "space_group": "C222_1", "cell": {"a": 7.535, "b": 10.549, "c": 7.418}, "sites": [["Y", "4a", 0.0254, 0, 0], ["Y", "8c", 0.2336, 0.2668, 0.754], ["Ir", "4a", 0.4995, 0, 0], ["O", "4b", 0, 0.1311, 0.25], ["O", "4b", 0, 0.5721, 0.25], ["O", "4b", 0, 0.863, 0.25], ["O", "8c", 0.1876, 0.3738, 0.0319], ["O", "8c", 0.2023, 0.3775, 0.4753]]}}, "values": {"formation_energy_eV_per_atom": -2.945, "energy_above_hull_meV_per_atom": 0, "cohesive_energy_eV_per_atom": 6.52, "band_gap_eV": 0.48, "gap_is_direct": false, "least_direct_gap_eV": 0.52, "density_g_per_cm3": 6.66, "volume_Å3_per_atom": 12.94, "magnetic_order": "antiferromagnetic", "kind_of_order_is_decided_in_this_method": true, "net_moment_μB_per_formula_unit": 0.0, "formation_energy_with_spin_orbit_eV_per_atom": -2.958, "band_gap_with_spin_orbit_eV": 0.43, "dimensions_of_bonding": 3, "is_polar": false, "nearest_neighbours_Å": {"Ir–O": 1.96, "Y–O": 2.2}, "neighbours": {"Y1": "8 O (2 at 2.29, 2 at 2.33 and 4 at 2.59 Å) [distorted YO₈ cube]", "Y2": "7 O at 2.20 to 2.42 Å", "Ir": "6 O (4 at 1.96 and 2 at 1.98 Å) [IrO₆ octahedron, angles 81 to 99°]", "O1 and O3": "4 Y at 2.20 to 2.33 Å", "O2": "2 Ir at 1.98 Å (136° apart) and 2 Y at 2.42 Å", "O4": "1 Ir at 1.96 Å and 3 Y (1 at 2.28, 1 at 2.36 and 1 at 2.59 Å)"}, "shortest_distances_of_other_pairs_Å": {"Y–Y": 3.47, "Y–Ir": 3.51, "Ir–Ir": 3.68}, "lowest_mixture_of_other_formulas": [{"formula": "Y6IrO12", "space_group": "R-3", "share_of_atoms": 0.864, "formation_energy_eV_per_atom": -3.258, "structure_is_from": "Alexandria"}, {"formula": "IrO2", "space_group": "P4_2/mnm", "share_of_atoms": 0.136, "formation_energy_eV_per_atom": -0.949, "structure_is_from": "the Materials Project"}], "energy_above_that_mixture_meV_per_atom": -2}, "notes_on_the_results": {"notes": ["DFT reaches this structure both by itself and after a learned potential has taken the relaxation's first steps. No distortion of lower symmetry was looked for, except any that an order of spins or orbitals brings, so the crystal may be unstable against one.", "The crystal's relaxation began in space group C222_1 with 22 atoms in the primitive cell, and ended within 0.03 Å of the higher symmetry of space group Cmcm.", "Through its 8 O, Y1 shares edges with 10 Y and 2 Ir. Through its 7 O, Y2 shares edges with 7 Y and 2 Ir, and corners with 1 Y and 2 Ir. Through its 6 O, Ir shares edges with 6 Y, and corners with 4 Y and 2 Ir (Ir–O–Ir 136°).", "Learned potentials relaxed some other structures of this formula and put them higher, and DFT didn't calculate them, so one may still be lower.", "The relaxed crystal is itself among the listed phases, one from Alexandria.", "In its magnetic order, a distortion strains the crystal by up to 0.6% and shifts atoms by up to 0.04 Å, which is averaged out in the structure that is given. Before that averaging, Ir has 6 O (2 at 1.93 and 4 at 1.98 Å).", "Without a U, the gap in r²SCAN of a compound with moments on an open d shell can be several times too narrow.", "By the formula's charges, its Ir has four 5d electrons, and in an octahedron spin–orbit coupling usually leaves such an ion with no moment (J = 0). So the real crystal may well have no moments on Ir, and no order of them. In our tests K₂OsBr₆ and Ba₂YIrO₆ kept their moments even with the coupling, though both are really non-magnetic (Warzanowski et al., doi:10.1103/PhysRevB.108.125120, 2023; and Hammerath et al., arXiv:1707.06027, 2017)."]}, "run_times": {"relaxation_and_ground_state": ["The learned potential PET-MAD, first guess at the structure, which DFT may not use (22 atoms): 12 s on 4 vCPUs (Intel Xeon).", "Our DFT code, r²SCAN single point, 3 runs (22 atoms): from 20 s to 30 s (both of those: 36 k-points, spin-polarised) on 4 vCPUs, summing to 75 s.", "Our DFT code, r²SCAN single point, 13 runs (spin-polarised, light settings): from 14 s (22 atoms, 5×5×5 k-mesh) to 1.8 min (44 atoms, 64 k-points) on 16 vCPUs, summing to 8.5 min.", "Our DFT code, r²SCAN relaxation (22 atoms, 144 k-points, spin-polarised, 8 steps): 2.5 min on 4 vCPUs (Intel Xeon).", "Our DFT code, r²SCAN relaxation, 3 runs (spin-polarised): from 35 s (44 atoms, 75 k-points, 2 steps) to 2.6 min (44 atoms, 36 k-points, 10 steps) on 16 vCPUs, summing to 3.8 min.", "Our DFT code, r²SCAN relaxation (22 atoms, 300 k-points, spin-polarised, 2 steps): 5 s on one H100 GPU.", "Our DFT code, r²SCAN single point with band energies, 3 runs (44 atoms, spin-polarised): from 28 s (24 k-points, bands at 15 k-points) to 1.7 min (75 k-points, bands at 104 k-points) on 16 vCPUs (AMD EPYC), summing to 3.5 min.", "Our DFT code, r²SCAN+SOC single point with band energies (44 atoms, 24 k-points, bands at 15 k-points): 7.6 min on 16 vCPUs (AMD EPYC).", "Together these used 6.5 vCPU-hours and 5 s of an H100."]}}